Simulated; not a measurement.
{"material": "amorphous SiO₂/largely crystalline HfO₂ with an oxide layer of 75% Pa and 25% B", "family": "dipole layers between amorphous silica and largely crystalline hafnia", "design": {"dopant": "B", "codopant": "Pa", "share": 75}, "added_cations_1e14_per_cm2": {"B": 1.81, "Pa": 5.44}, "method": "Learned potentials made this structure. NEP89 quenched the two films, and PET-MAD relaxed them, and then, with every mass set to 25 u, melted the middle of the stack at 5000 K, held it at 3200 K for 4.5 ps, cooled it to 1400 K in 9 ps and then to 100 K, and relaxed it. r²SCAN at 500 eV (PAW, Γ point, dipole correction) then relaxed it for up to 12 steps, towards 0.12 eV/Å. Atoms tagged 0 stayed where the potentials put them, and those tagged 2 moved as one body. The undoped stacks' and crystalline oxides' values were calculated beforehand in the DFT code, with the same PAW files. A threshold shift is the vacuum step of a blank, which is the same stack with a layer of HfO₂, less this stack's.", "check_against_measurements": "This method missed its check: for six elements, differences between mean shifts were 0.32 V off, where 0.25 was allowed and predicting no change gives 0.44. That supports a large change's direction, and not its size. The other quantities are unchecked. No measured shift was compared for B. No measured shift was compared for Pa.", "limits": "There is no silicon channel, gate metal or fixed charge, and the layer was put at the interface by hand. The potentials have no explicit long-range electrostatics. PET-MAD's energies favour large dipoles more than r²SCAN's do, so it probably exaggerates differences between layers. The slab's free faces can set its gap. The melt's height is fixed by an assumed volume for each oxide, which the added thickness mostly repeats.", "note": "This is one small glass. Its step scatters from glass to glass by 0.6 to 1.2 V, depending on the layer, so only the mean of many is a prediction. A state's shares are as the DFT code divides it among the atoms, and another division would give other shares.", "zero_of_the_shifts": "The blank only adds HfO₂ to HfO₂, which should shift nothing, yet its vacuum step lies 0.26 ± 0.05 V from that of the stack with no layer, for an unknown cause. So the zero of these shifts is unsure by about that much, and those from the blank were mostly more negative than the measured ones. This layer's mean shift is negative from the blank and positive from the stack with no layer, so the calculation doesn't show which way it moves a threshold.", "threshold_shift_of_all_cells_V": {"mean": -0.244, "standard_error": 0.064, "cells": 126, "mean_from_the_stack_with_no_layer": 0.022}, "r2SCAN": {"vacuum_step_hafnia_less_silica_eV": -1.669, "slab_gap_eV": 2.579, "highest_filled_state_shares": {"O": 0.85, "Si": 0.01, "Hf": 0.01, "Pa": 0.13, "B": 0.0}, "lowest_empty_state_shares": {"O": 0.09, "Si": 0.0, "Hf": 0.01, "Pa": 0.9, "B": 0.0}, "threshold_shift_V": -0.237, "largest_force_left_eV_per_angstrom": 0.04, "dopants": {"B": {"effective_coordination_number": 2.97, "oxygen_bond_angstrom": 1.375, "share_of_its_oxygens_on_Si": 0.33, "share_of_its_oxygens_on_Hf": 0.33}, "Pa": {"effective_coordination_number": 5.2, "oxygen_bond_angstrom": 2.167, "share_of_its_oxygens_on_Si": 0.26, "share_of_its_oxygens_on_Hf": 0.56}}, "Si_O_Si_bridges": 43, "oxygens_on_one_Si": 10, "O_O_bonds": 0}, "structure_from_the_learned_potentials": {"cell_angstrom": [10.5, 10.5, 30.0], "elements": "O O O O O Si O Si O O O O Si O Si O Si O Si O O O O Si O Si Si Si O Si O O O Si O Si Si O Si Si O O Si O O Si O Si O O O O O O O Si Si O O O O Si O O O O O O Si O O Si O Hf O O O O Hf Hf O O Hf O O Hf O O Hf O Hf O O O O O Hf O Hf O O O O O O O Hf O O O Hf Hf Hf O O Hf O Hf Hf O O O Hf Hf Hf O O O O O O Hf Hf Hf O O Hf O O O O O O Hf O O O O O O O Pa Pa Pa Pa O B O O O Pa Pa B O O O O O O O", "tags": "00010111010101100110000000010110111000000010110111001100010111111011110112222121121122112121222212112222122121122112121222111122211211121111121211111111111111111111111111", "positions_angstrom": [[1.98, 3.914, 8.147], [7.871, 2.614, 8.264], [5.545, 5.747, 6.768], [4.423, 7.672, 10.185], [4.013, 0.08, 6.188], [1.049, 1.363, 12.236], [5.366, 4.975, 10.965], [1.859, 4.139, 11.456], [9.98, 6.447, 5.387], [7.566, 5.928, 12.066], [4.756, 4.007, 8.536], [6.286, 0.704, 12.361], [0.583, 4.335, 8.876], [6.504, 9.215, 10.578], [3.544, 8.433, 11.368], [0.914, 9.46, 9.126], [7.845, 2.907, 6.649], [9.028, 1.031, 17.13], [2.027, 10.493, 9.703], [8.814, 4.104, 6.128], [8.344, 1.584, 5.814], [6.611, 7.559, 8.446], [1.002, 4.284, 5.733], [5.262, 9.753, 6.804], [1.362, 9.98, 6.612], [8.335, 0.04, 6.336], [10.143, 5.045, 6.227], [8.864, 1.994, 15.858], [5.351, 8.254, 6.181], [6.228, 5.03, 12.36], [10.279, 0.468, 12.778], [2.798, 0.661, 8.44], [6.61, 3.408, 12.596], [6.173, 9.545, 12.144], [3.481, 10.346, 18.661], [9.176, 7.733, 6.025], [5.084, 4.227, 6.967], [10.095, 8.07, 7.322], [2.203, 3.553, 6.558], [0.196, 9.522, 7.677], [6.27, 3.27, 6.399], [4.989, 9.603, 8.392], [6.65, 2.117, 11.574], [9.394, 0.018, 7.591], [8.089, 2.007, 10.78], [4.685, 3.756, 10.138], [2.123, 1.965, 6.254], [1.124, 6.657, 12.614], [7.064, 8.84, 13.273], [5.508, 2.386, 10.449], [6.756, 10.362, 6.676], [8.835, 9.25, 5.407], [2.225, 7.736, 12.01], [4.654, 8.96, 12.444], [10.26, 2.956, 9.049], [2.582, 0.539, 6.841], [6.294, 7.138, 6.898], [3.09, 9.78, 10.633], [7.734, 7.048, 6.217], [2.011, 5.272, 12.584], [8.809, 4.45, 10.43], [9.067, 5.358, 11.814], [9.473, 4.56, 13.176], [9.643, 6.846, 16.932], [1.277, 1.005, 10.682], [10.331, 5.324, 7.829], [3.207, 3.557, 10.784], [1.059, 4.917, 10.273], [8.729, 2.992, 9.639], [5.505, 5.824, 13.566], [3.7, 4.014, 6.15], [5.633, 8.482, 9.409], [0.616, 6.843, 14.147], [1.834, 7.364, 23.086], [5.331, 0.681, 24.613], [0.083, 0.995, 22.787], [5.33, 3.488, 24.551], [0.176, 5.166, 18.934], [8.834, 2.114, 23.081], [5.2, 1.232, 18.932], [0.057, 2.342, 19.107], [1.831, 0.682, 24.608], [3.57, 3.743, 20.492], [3.5, 2.393, 18.988], [5.335, 8.741, 24.559], [5.334, 7.365, 23.09], [4.906, 8.929, 15.191], [8.979, 3.578, 16.127], [3.584, 10.03, 24.185], [1.875, 10.183, 20.658], [0.085, 10.032, 24.183], [5.363, 4.885, 20.591], [3.583, 0.996, 22.793], [8.834, 5.929, 24.611], [5.328, 5.928, 24.613], [7.087, 8.773, 22.608], [1.794, 1.168, 19.144], [0.083, 6.248, 22.791], [8.92, 1.097, 19.193], [7.765, 9.852, 18.606], [1.832, 5.928, 24.606], [3.583, 6.248, 22.791], [1.83, 3.488, 24.546], [7.082, 6.249, 22.798], [8.874, 10.177, 20.748], [3.576, 3.518, 22.596], [0.08, 4.777, 24.175], [5.306, 7.666, 20.879], [0.083, 8.768, 22.605], [5.396, 1.978, 17.061], [0.082, 3.763, 20.51], [3.579, 4.778, 24.177], [5.332, 2.114, 23.084], [8.821, 4.893, 20.667], [1.532, 1.481, 17.13], [7.084, 10.031, 24.189], [1.772, 8.626, 16.722], [1.832, 2.113, 23.077], [7.165, 8.939, 20.468], [1.836, 8.739, 24.554], [8.832, 3.49, 24.55], [0.078, 3.519, 22.592], [1.807, 6.336, 19.395], [3.787, 9.0, 16.971], [0.122, 9.064, 20.528], [0.131, 10.248, 18.78], [7.081, 3.522, 22.598], [7.083, 0.999, 22.799], [8.835, 8.74, 24.563], [3.445, 5.17, 18.857], [3.492, 0.309, 15.901], [7.081, 4.779, 24.182], [7.104, 3.647, 20.432], [3.644, 9.084, 20.448], [8.875, 7.584, 20.893], [8.838, 0.682, 24.61], [8.903, 6.27, 19.18], [1.842, 2.399, 20.924], [10.126, 1.614, 14.82], [0.14, 7.707, 19.017], [7.635, 8.879, 16.42], [3.592, 8.772, 22.603], [7.198, 4.983, 18.746], [8.834, 7.368, 23.091], [1.213, 4.083, 15.396], [5.078, 7.109, 16.952], [7.176, 7.498, 18.998], [7.484, 1.584, 15.087], [5.276, 2.386, 20.87], [10.223, 6.533, 11.719], [8.835, 2.402, 20.954], [6.354, 7.46, 14.851], [2.174, 2.145, 15.344], [10.219, 8.88, 16.85], [5.456, 1.021, 15.284], [2.147, 1.112, 13.395], [10.135, 0.377, 14.139], [3.43, 7.795, 18.868], [1.861, 7.64, 20.962], [7.112, 2.079, 19.102], [9.942, 5.252, 15.167], [5.366, 6.272, 18.89], [7.05, 9.531, 17.455], [10.082, 9.745, 14.883], [0.937, 2.984, 12.114], [1.848, 4.933, 20.831], [4.179, 2.543, 14.666], [5.73, 9.967, 17.479], [7.945, 6.235, 15.0], [5.468, 10.146, 20.33]]}, "structure_after_r2SCAN": {"cell_angstrom": [10.5, 10.5, 30.0], "elements": "O O O O O Si O Si O O O O Si O Si O Si O Si O O O O Si O Si Si Si O Si O O O Si O Si Si O Si Si O O Si O O Si O Si O O O O O O O Si Si O O O O Si O O O O O O Si O O Si O Hf O O O O Hf Hf O O Hf O O Hf O O Hf O Hf O O O O O Hf O Hf O O O O O O O Hf O O O Hf Hf Hf O O Hf O Hf Hf O O O Hf Hf Hf O O O O O O Hf Hf Hf O O Hf O O O O O O Hf O O O O O O O Pa Pa Pa Pa O B O O O Pa Pa B O O O O O O O", "tags": "00010111010101100110000000010110111000000010110111001100010111111011110112222121121122112121222212112222122121122112121222111122211211121111121211111111111111111111111111", "positions_angstrom": [[1.98, 3.914, 8.147], [7.871, 2.614, 8.264], [5.545, 5.747, 6.768], [4.473, 7.725, 10.21], [4.013, 0.08, 6.188], [1.177, 1.35, 12.137], [5.493, 5.007, 10.91], [1.945, 4.165, 11.452], [9.98, 6.447, 5.387], [7.684, 5.999, 12.033], [4.756, 4.007, 8.536], [6.388, 0.756, 12.347], [0.583, 4.335, 8.876], [6.586, 9.284, 10.497], [3.622, 8.526, 11.374], [0.914, 9.46, 9.126], [7.845, 2.907, 6.649], [9.44, 0.918, 16.93], [2.026, 10.503, 9.679], [8.814, 4.104, 6.128], [8.344, 1.584, 5.814], [6.611, 7.559, 8.446], [1.002, 4.284, 5.733], [5.262, 9.753, 6.804], [1.362, 9.98, 6.612], [8.335, 0.04, 6.336], [10.143, 5.045, 6.227], [9.207, 1.903, 15.694], [5.351, 8.254, 6.181], [6.355, 5.064, 12.296], [10.39, 0.453, 12.635], [2.798, 0.661, 8.44], [6.748, 3.46, 12.556], [6.298, 9.601, 12.061], [3.955, 10.261, 18.409], [9.176, 7.733, 6.025], [5.084, 4.227, 6.967], [10.095, 8.07, 7.322], [2.203, 3.553, 6.558], [0.196, 9.522, 7.677], [6.27, 3.27, 6.399], [4.989, 9.603, 8.392], [6.74, 2.165, 11.55], [9.394, 0.018, 7.591], [8.168, 2.036, 10.77], [4.762, 3.783, 10.129], [2.123, 1.965, 6.254], [1.216, 6.732, 12.556], [7.267, 8.893, 13.117], [5.579, 2.412, 10.45], [6.756, 10.362, 6.676], [8.835, 9.25, 5.407], [2.326, 7.829, 12.049], [4.772, 9.08, 12.391], [10.26, 2.956, 9.049], [2.582, 0.539, 6.841], [6.294, 7.138, 6.898], [3.089, 9.84, 10.646], [7.734, 7.048, 6.217], [2.113, 5.36, 12.504], [8.827, 4.517, 10.361], [9.182, 5.431, 11.724], [9.664, 4.601, 13.037], [9.997, 6.759, 16.78], [1.306, 1.12, 10.562], [10.331, 5.324, 7.829], [3.298, 3.609, 10.79], [1.05, 4.868, 10.297], [8.741, 3.029, 9.61], [5.656, 5.844, 13.52], [3.7, 4.014, 6.15], [5.669, 8.51, 9.393], [0.731, 6.852, 14.106], [2.338, 7.288, 22.826], [5.835, 0.605, 24.353], [0.587, 0.919, 22.527], [5.834, 3.412, 24.291], [0.664, 5.087, 18.69], [9.338, 2.038, 22.821], [5.693, 1.17, 18.673], [0.534, 2.246, 18.884], [2.335, 0.606, 24.348], [4.058, 3.665, 20.241], [3.985, 2.301, 18.756], [5.839, 8.666, 24.299], [5.838, 7.29, 22.83], [5.32, 8.944, 15.003], [9.242, 3.48, 16.0], [4.088, 9.954, 23.925], [2.365, 10.1, 20.403], [0.589, 9.956, 23.923], [5.85, 4.791, 20.308], [4.087, 0.92, 22.533], [9.338, 5.853, 24.351], [5.832, 5.852, 24.353], [7.591, 8.698, 22.348], [2.277, 1.095, 18.9], [0.587, 6.172, 22.531], [9.399, 1.009, 18.985], [8.248, 9.755, 18.379], [2.336, 5.852, 24.346], [4.087, 6.173, 22.531], [2.334, 3.413, 24.286], [7.586, 6.173, 22.538], [9.362, 10.092, 20.523], [4.08, 3.442, 22.336], [0.584, 4.702, 23.915], [5.787, 7.565, 20.608], [0.587, 8.693, 22.345], [5.866, 1.972, 16.822], [0.571, 3.688, 20.261], [4.083, 4.702, 23.917], [5.836, 2.038, 22.824], [9.315, 4.809, 20.422], [1.984, 1.468, 16.91], [7.588, 9.956, 23.929], [2.183, 8.565, 16.494], [2.336, 2.037, 22.817], [7.655, 8.855, 20.225], [2.34, 8.664, 24.294], [9.336, 3.414, 24.29], [0.582, 3.444, 22.332], [2.294, 6.249, 19.142], [4.18, 8.951, 16.737], [0.612, 8.976, 20.275], [0.598, 10.157, 18.527], [7.585, 3.447, 22.338], [7.587, 0.923, 22.539], [9.339, 8.665, 24.303], [3.934, 5.092, 18.62], [3.891, 0.295, 15.708], [7.585, 4.703, 23.922], [7.599, 3.573, 20.178], [4.13, 9.002, 20.199], [9.377, 7.506, 20.635], [9.342, 0.606, 24.35], [9.377, 6.187, 18.934], [2.335, 2.324, 20.67], [10.503, 1.564, 14.687], [0.629, 7.631, 18.755], [8.098, 8.815, 16.201], [4.096, 8.696, 22.343], [7.683, 4.913, 18.513], [9.338, 7.292, 22.831], [1.482, 4.008, 15.238], [5.551, 7.104, 16.714], [7.642, 7.412, 18.762], [7.884, 1.44, 14.873], [5.772, 2.301, 20.615], [10.319, 6.64, 11.648], [9.321, 2.324, 20.705], [6.715, 7.422, 14.672], [2.496, 2.084, 15.088], [10.62, 8.794, 16.652], [5.822, 0.962, 15.07], [2.301, 0.951, 13.233], [10.415, 0.33, 13.992], [3.921, 7.71, 18.616], [2.358, 7.559, 20.7], [7.602, 1.999, 18.862], [10.209, 5.145, 15.052], [5.849, 6.2, 18.647], [7.521, 9.491, 17.219], [10.456, 9.694, 14.725], [1.159, 2.977, 12.222], [2.337, 4.86, 20.581], [4.491, 2.446, 14.444], [6.223, 9.977, 17.221], [8.236, 6.144, 14.904], [5.955, 10.047, 20.055]]}, "run_times": ["melt and quench of 2 cells with the learned potential PET-MAD, 64 runs (170 atoms): 2,174 to 5,826 s each on 4 vCPUs (AMD EPYC, Intel Xeon).", "r²SCAN relaxation, 128 runs (170 atoms): 224 to 2,794 s each on 16 vCPUs (AMD EPYC, Intel Xeon).", "HSE06 single point, 4 runs (170 atoms): 547 to 1,471 s each on 16 vCPUs (AMD EPYC, Intel Xeon)."]}